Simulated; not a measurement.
{"formula": "C8H6Cl2O4", "space_group": "Pnma", "property": "point defect", "of": {"defect": "O vacancy", "site": ["O", "8d", 0.099, 0.0971, 0.1185]}, "method": {"name": "DD-RSH-CAM supercell at one k-point, with the atoms held where r²SCAN+rVV10 left them after a search in PBEsol, and corrected for its size", "program": "VASP 6.6.1, with our DFT code for the band gap and the permittivities, and pydefect 0.10.1 for the correction", "known_error": "Seven anion vacancies' levels were 0.2 eV from measured ones on average."}, "notes": ["Charges from +2 to −2 were calculated, in a supercell of 160 atoms whose images lie 10.8 Å apart. There, at one mean-value k-point, away from Γ, VASP relaxed 15 defect structures with PBEsol, and then, with r²SCAN+rVV10, the best at each charge that the defect held. A relaxation stops, often at its first step in the second functional, once it is predicted to gain under 4 meV more in the first or 8 meV in the second, and that gain is counted. One that runs out of steps may have up to 50 meV left. The size correction (after Kumagai and Oba) uses a static permittivity of 3.5 to 4.0 by axis. Of three sites it is on the one that is lowest at a charge of 0, by 3.03 and 3.31 eV in PBEsol. Its other charges were started only there, and on another site its levels may differ.", "Only the nearest neighbours are listed, so longer bonds may be left out.", "In our tests on nine oxides of Zn, Cd or main-group metals, DD-RSH-CAM's gap was always wider than the measured one, by 0.7 eV on average. So this gap may be too wide, and levels may lie nearer one edge or both than is given."], "caution": "Some of these results are doubtful; see the notes after them.", "structure": {"cell": {"a": 9.891, "b": 15.994, "c": 5.403}, "sites": [["C", "4c", 0.1103, 0.25, 0.1661], ["C", "4c", 0.2841, 0.25, 0.7395], ["C", "8d", 0.0112, 0.59, 0.7069], ["C", "8d", 0.1429, 0.1701, 0.036], ["C", "8d", 0.2312, 0.1719, 0.8436], ["H", "8d", 0.0261, 0.0997, 0.48], ["H", "8d", 0.0478, 0.5265, 0.7313], ["H", "8d", 0.0904, 0.6346, 0.7514], ["O", "4c", 0.0667, 0.25, 0.3763], ["O", "4c", 0.3648, 0.25, 0.567], ["O", "8d", 0.099, 0.0971, 0.1185], ["Cl", "8d", 0.2163, 0.5804, 0.2094]], "relaxed_in": "r²SCAN+rVV10", "starting_structure": "a measured one from the Crystallography Open Database"}, "values": {"host_band_gap_eV": 3.52, "stable_charges": [0], "transition_levels": []}, "ground_state": {"method": "r²SCAN+rVV10", "program": "our DFT code", "energy_above_hull_meV_per_atom": 367, "magnetic_order": "none"}, "notes_on_the_results": {"notes": ["VASP then ran DD-RSH-CAM on one of the defect's structures and on the perfect cell, with the atoms held. Those are the states that were stable in r²SCAN or might become so, and the hybrid hasn't tested any other charge. The valence-band top is the perfect cell's highest level, moved by r²SCAN's step from its k-point to the true top, and the gap of 3.5 eV is DD-RSH-CAM's by our DFT code. DD-RSH-CAM's share of exact exchange falls from 100% at short range to 33% at long range, which is the inverse of the crystal's electronic permittivity, and is half way between at 0.4 Å.", "The defect is neutral at every Fermi level, with no level found in the gap. No positive state was found to be stable in the gap. No negative state was found to be stable in the gap.", "Counting from the valence-band top, the study from r²SCAN+rVV10's energies, in HSE06's gap of 1.9 eV, has no level in the gap.", "At a charge of 0, one H atom nearby moves 1.5 Å towards the site, and then has 1 C at 1.09 Å, while one other H atom moves 0.8 Å towards the site, and two C have formed a bond of 1.48 Å.", "At a charge of 0, DD-RSH-CAM leaves a force of 0.8 eV/Å, net of any in the perfect cell, on an atom, so that state might gain up to some tenths of an eV by relaxing.", "The remaining notes are on the crystal's structure and ground state.", "Its volume ends 6% smaller than in the measured structure from which it began. The calculation leaves out thermal and zero-point expansion.", "In our tests on crystals of molecules, so narrow a gap in r²SCAN+rVV10 was typically 25 to 40% narrower than HSE06's, which may itself be too narrow."]}, "run_times": {"this_property": ["Our DFT code, r²SCAN DFPT permittivity and Born charges with their ground state (80 atoms, 24 k-points, further k-points of its own for the field's response): 5.0 min on 16 vCPUs (Intel Xeon).", "Our DFT code, RPA@r²SCAN dielectric matrix at one q-point with its ground state (80 atoms, 2 k-points, 3,566 empty bands, 100 eV screening cutoff): 11 min on 16 vCPUs (Intel Xeon).", "Our DFT code, DD-RSH-CAM single point (80 atoms, 8 k-points): 4.2 min on 32 vCPUs (Intel Xeon).", "Our DFT code, DD-RSH-CAM's screened stand-in single point with band energies (80 atoms, 8 k-points, bands at 1 k-point): 4.9 min on 32 vCPUs (Intel Xeon).", "Our DFT code, r²SCAN single point, 2 runs (80 atoms): 6 s (12 k-points) and 40 s (48 k-points) on 16 vCPUs.", "Our DFT code, r²SCAN single point with band energies, 4 runs (80 atoms): from 13 s (30 k-points, bands at 4 k-points) to 50 s (12 k-points, bands at 39 k-points) on 16 vCPUs, summing to 92 s.", "Our DFT code, HSE06 single point with band energies (80 atoms, 8 k-points, bands at 1 k-point): 2.1 min on 32 vCPUs (Intel Xeon).", "Our DFT code, r²SCAN DFPT Γ-point phonons, permittivity and Born charges with their ground state (80 atoms, 24 k-points, further k-points of its own for the field's response): 24 min on 16 vCPUs (Intel Xeon).", "pydefect, finite-size charge corrections, 10 runs: 2 to 4 s each on 4 vCPUs, summing to 27 s.", "Its runs, timed or not, include those on the perfect crystal, and the semilocal search for the defect's structures."]}}